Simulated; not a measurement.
{"formula": "PbGd2Br2", "space_group": "P-3m1", "property": "altermagnetism and spin splitting", "method": {"name": "r²SCAN+rVV10", "program": "dft", "known_error": "Its classing of a given order agreed with a second analysis for all 137 antiferromagnets in our tests, so it is as sure as the calculated order and structure."}, "notes": ["These values belong to the calculated collinear order, which may well not be the real one, and another order would have others.", "The values leave out spin–orbit coupling.", "The remaining notes are on the crystal's structure and ground state.", "Without spin–orbit coupling, the gap in r²SCAN+rVV10 of a compound of Pb, Bi or Po can be far wider than the real one, as it is in PbTe and Bi₂Te₃.", "With spin–orbit coupling a gap in r²SCAN+rVV10 is usually too narrow, so it needn't be nearer the real one than the gap without.", "r²SCAN+rVV10 can choose the wrong magnetic order, or give one to a crystal that really has none."], "structure": {"cell": {"a": 4.34, "c": 9.833}, "sites": [["Pb", "1a", 0, 0, 0], ["Gd", "2d", "1/3", "2/3", 0.1804], ["Br", "2d", "1/3", "2/3", 0.6519]], "relaxed_in": "r²SCAN+rVV10", "starting_structure": "a calculated one from the Alexandria database"}, "values": {"is_altermagnet": false, "largest_spin_moment_within_a_sphere_μB": 7.08}, "ground_state": {"method": "r²SCAN+rVV10", "program": "dft", "energy_above_hull_meV_per_atom": 43, "magnetic_order": "antiferromagnetic"}, "notes_on_the_results": {"notes": ["In the calculated order, spins are opposed in 1/3 of the Gd–Gd pairs at 4.34 Å and in all at 6.14 Å. The real crystal's pattern can be another.", "It isn't an altermagnet, since an inversion takes one spin's atoms to the other's, which makes the two spins' bands the same at every k-point. None of the orders that were searched is one."]}}